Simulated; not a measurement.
{"formula": "La2YSnO", "space_group": "P4/mmm", "property": "optical response and colour of a metal", "method": {"name": "r²SCAN", "program": "dft", "known_error": "In our tests on 21 metals, its reflectance near 633 nm missed the measured one by 4 percentage points in the median, but by 19 to 28 in copper, TiN and AuAl₂, and in an earlier test by 38 in VN."}, "notes": ["The spectrum is that of independent particles, without local fields or spin–orbit coupling. The free electrons' damping isn't calculated, but taken as 0.1 eV. The transitions between bands are smeared by 0.1 eV, and their lifetimes, which would smooth peaks and dips, are left out.", "A reflectance is a flat surface's at normal incidence, and the colour is that of its mirror reflection in daylight. They and ε are means over polarisations. The film is free-standing and has that mean ε, and the sunlight is AM1.5G. The sphere is far smaller than the wavelength, and a value for a range is a mean over photon energy. The dip is the lowest clear local minimum from 390 to 750 nm, and its place is only rough.", "r²SCAN misplaces the f levels of La, so the transitions from or to them are unreliable.", "The lowest plasmon is taken as the first energy at which ε₁ rises through zero with an ε₂ under 2, or under 5 if that zero is sharp. The strongest peak of energy loss can lie far higher. Over 8 eV ε₁ often grazes zero, so the plasmon can be many eV wide, and another zero could have counted. Its energy hasn't been tested against measurement."], "structure": {"cell": {"a": 5.129, "c": 4.7}, "sites": [["La", "2e", 0, 0.5, 0.5], ["Y", "1a", 0, 0, 0], ["Sn", "1c", 0.5, 0.5, 0], ["O", "1b", 0, 0, 0.5]], "relaxed_in": "r²SCAN", "starting_structure": "a calculated one from the Alexandria database"}, "values": {"unscreened_plasma_energy_of_free_electrons_eV": 3.91, "least_unscreened_plasma_energy_over_polarisations_eV": 3.79, "polarisation_of_plasmon_and_onset": "none, as they are those of the mean ε", "lowest_plasmon_eV": 12.9, "interband_onset_eV": null, "reflectance_percent": {"450 nm": 44, "550 nm": 44, "633 nm": 42, "650 nm": 43}, "permittivity_at_633_nm": {"ε1": 1.3, "ε2": 11}, "dip_in_reflectance": {"wavelength_nm": 410, "reflectance_percent": 39}, "interband_ε2": {"0.5 eV": 45, "0.75 eV": 42, "1 eV": 28, "1.25 eV": 23, "1.5 eV": 13, "2 eV": 11, "3 eV": 9.6, "5 eV": 6.8}, "colour_CIELAB": {"L*": 72, "a*": -1, "b*": 0, "C*": 1}, "sunlight_absorbed_by_an_opaque_piece_percent": 45, "daylight_through_a_10_nm_film_percent": 35, "width_of_hyperbolic_range_eV": 0.0, "absorption_of_a_small_sphere_in_water_um2_per_um3": {"400 to 700 nm": 20, "700 to 1350 nm": 8.7}, "mean_interband_ε2_from_800_to_2500_nm": 29}, "ground_state": {"method": "r²SCAN", "program": "dft", "energy_above_hull_meV_per_atom": 107, "magnetic_order": "none"}, "notes_on_the_results": {"notes": ["The free electrons' plasma energy is 3.91 eV (3.8 across c and 4.1 along c). The mean ε₁ first rises through zero at 1.81 eV, but with an ε₂ of 11 that is too damped to count as a plasmon. The lowest zero that is sharp, or has little loss, is the plasmon at 12.90 eV.", "Up to 8 eV, the mean ε₂ of the transitions between bands has local peaks of 12 at 2.5 eV and 7.7 at 5.6 eV. It is already over 1 at 0.3 eV, the lowest energy that is looked at, so no onset is given. A clear window, in which it stays under 1 just above the plasmon, is looked for only where the plasmon lies under 5 eV.", "At 633 nm, depending on the polarisation, it reflects 41% across c and 44% along c, a contrast of 3 points.", "Between 0.5 and 5 eV, a small sphere of it in water absorbs with its most prominent peak at 1.67 eV, where its cross-section for each volume is 19 μm² per μm³ and ε is −3.7 + 8.8i for the polarisation that absorbs most. By 5 eV that cross-section has risen further, to 61. The sphere's plasmon needs ε₁ near −3.5 and a small ε₂.", "From 4.22 eV to 4.71 eV, ε₁ is negative for one polarisation and positive for another, and that is the widest of several such stretches. But to count as hyperbolic it has to be larger in size than ε₂ in both, and no such range is 0.05 eV wide. Within that stretch it comes nearest at 4.40 eV, where ε is −1.2 + 6.1i across c and 0.59 + 6.4i along c."]}, "run_times": {"this_property": ["r²SCAN single point with independent-particle optics (5 atoms, 490 k-points, 245-point k-mesh for the optics, 94 bands, k·p interpolation between the k-points): 27 s on 4 vCPUs (AMD EPYC)."]}}